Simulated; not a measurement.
{"formula": "GeO2", "space_group": "Pbcn", "property": "point defect", "of": {"defect": "Sb on Ge's site"}, "method": {"name": "r²SCAN supercell at one k-point, searched from several starting structures in PBEsol, relaxed in VASP, given its energies by single points in our DFT code, corrected for its size, and set against HSE06's band edges", "program": "VASP 6.6.1 for the supercells' structures, with our DFT code for their energies, our DFT code for the band edges and the permittivity, and pydefect 0.10.1 for the correction", "known_error": "Twenty donors' levels were 0.15 eV from measured ones on average, but the seven deeper than 0.1 eV were 0.4 off and the worst 1.4; formation energies were 0.5 eV off for Schottky and Frenkel pairs, nearly all in halides, and a like calculation of neutral oxygen vacancies was 0.8 eV off. All those tests but the oxygen vacancies' had VASP's energies for the supercells, and not our DFT code's. The cells weren't relaxed again in our DFT code, which would usually change the energies only slightly."}, "notes": ["Charges from +1 to −1 were calculated, in a supercell of 96 atoms whose images lie 10.1 Å apart. There, at one mean-value k-point, away from Γ, VASP relaxed eight defect structures with PBEsol, and then, with r²SCAN, the best at each charge that the defect held. A relaxation stops, often at its first step in the second functional, once it is predicted to gain under 4 meV more in the first or 8 meV in the second, and that gain is counted. One that runs out of steps may have up to 50 meV left. The size correction (after Kumagai and Oba) uses a static permittivity of 12.0 to 13.7 by axis.", "The remaining notes are on the crystal's structure and ground state.", "The gap in r²SCAN is typically 20 to 30% too narrow, by our tests."], "caution": "Some of these results are doubtful; see the notes after them.", "structure": {"cell": {"a": 4.31, "b": 5.326, "c": 4.771}, "sites": [["Ge", "4c", 0, 0.1578, 0.25], ["O", "8d", 0.2319, 0.1133, 0.5794]], "relaxed_in": "r²SCAN", "starting_structure": "a calculated one from the Materials Project"}, "values": {"host_band_gap_eV": 3.98, "stable_charges": [1, 0], "further_charges_may_be_stable": true, "transition_levels": [{"charges": "+1/0", "above_valence_band_eV": 3.96, "below_conduction_band_eV": 0.02, "kind": "shallow donor"}], "formation_energy_with_fermi_level_at_valence_band_top_eV": {"+1": -2.27, "0": 1.69}, "formation_energy_with_fermi_level_in_mid_gap_eV": -0.28, "growth_for_these_energies": {"favours_the_defect": "most", "chemical_potentials_from_elements_at_0_K_eV": {"Sb": -0.75, "Ge": -1.6}, "in_equilibrium_with": ["solid SbO₂ from the Materials Project"]}}, "ground_state": {"method": "r²SCAN", "program": "our DFT code", "energy_above_hull_meV_per_atom": 36, "magnetic_order": "none"}, "notes_on_the_results": {"notes": ["Aligned by the mean electrostatic potential, HSE06's valence-band top lies 0.88 eV below r²SCAN's, and its conduction-band bottom 0.31 eV above r²SCAN's, whose gap is 2.79 eV with the supercell's settings. Unless it is said below, a deep level stays put while those edges move, so its depth changes by that edge's shift.", "The formation energies and levels are from single points in our DFT code with r²SCAN, at the same k-point, on the structures that VASP relaxed: the perfect cell's and the defect's at a charge of +1. The elements' energies are our DFT code's too, as the chemical potentials are. The structures, the spins, the orbitals that decide which states count and the band masses are VASP's. So are r²SCAN's own gap and band edges above.", "The level (+1/0) is shallow: no deeper state of its electron was found by a search that began in PBEsol, and a hydrogen-like model with a calculated band mass of 0.25 free-electron masses binds it by roughly 0.02 eV.", "At a charge of +1, it has 6 O at 1.93 to 2.00 Å, where Ge had 6 O at 1.87 to 1.94 Å.", "At a charge of −1 the extra electrons spread widely from each of the search's usual starting structures that settled in PBEsol, whose conduction band lies too low. So four distorted starting structures were relaxed again at a k-point where that band lies 1.22 eV higher. None gave a settled structure with those electrons localised in the gap. A DX centre isn't ruled out.", "O₂ is taken as no richer than at 1000 K and 1 bar, and all else is at 0 K. With the Fermi level less than 2.27 eV above the valence-band top its energy is below zero, so it would form until it had pushed the Fermi level back.", "Only the nearest neighbours are listed, so longer bonds may be left out. HSE06 often makes so wide a gap too narrow, by a few tenths of an eV or, in the widest, by over 2 eV, so levels may lie further from one edge or both than is given, and one just inside the true gap may be missed. The edges' error also passes into the formation energies of charged states, and of those with a shallow or localised carrier.", "The remaining notes are on the crystal's structure and ground state.", "The crystal lies 36 meV per atom above another structure of this formula, one from the Materials Project in space group P4_2/mnm."]}, "run_times": {"this_property": ["Our DFT code, r²SCAN single point, 3 runs: from 5 s (12 atoms, 96 k-points) to 22 s (96 atoms, 1 k-point, charged cell) on 4 vCPUs, summing to 46 s.", "Our DFT code, HSE06 single point (12 atoms, 108 k-points): 21 s on 16 vCPUs (AMD EPYC).", "Our DFT code, r²SCAN single point with band energies (12 atoms, 216 k-points, bands at 4 k-points): 8 s on 4 vCPUs (AMD EPYC).", "Our DFT code, r²SCAN DFPT Γ-point phonons, permittivity and Born charges with their ground state (12 atoms, 150 k-points, further k-points of its own for the field's response): 25 s on 16 vCPUs (AMD EPYC).", "pydefect, finite-size charge corrections, 13 runs: 2 to 3 s each on 4 vCPUs (AMD EPYC), summing to 33 s.", "Its runs, timed or not, include those on the perfect crystal, and any on an element, but not those behind its hull of competing phases."]}}